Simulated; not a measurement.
{"formula": "Ba3Ca12Mg", "space_group": "P4/mmm", "property": "electric field gradients and quadrupole couplings", "method": {"name": "r²SCAN", "program": "dft", "known_error": "In our tests on 74 crystals, 83 quadrupole couplings of various elements lay typically 10% from the measured ones, and within 25% four times in five, though small ones can be far off."}, "notes": ["The gradients are for atoms at rest. Vzz is the tensor's principal value of largest size. A coupling is the size of eQVzz/h, for the isotope's tabulated quadrupole moment Q (Stone, IAEA, INDC(NDS)-0833, 2021). A site's number counts its element's sites in the structure's order."], "structure": {"cell": {"a": 6.013, "c": 20.044}, "sites": [["Ba", "1a", 0, 0, 0], ["Ba", "2g", 0, 0, 0.2696], ["Ca", "1c", 0.5, 0.5, 0], ["Ca", "1d", 0.5, 0.5, 0.5], ["Ca", "2h", 0.5, 0.5, 0.2691], ["Ca", "4i", 0, 0.5, 0.1347], ["Ca", "4i", 0, 0.5, 0.4005], ["Mg", "1b", 0, 0, 0.5]], "relaxed_in": "r²SCAN", "starting_structure": "a calculated one from the Alexandria database"}, "values": {"sites": {"Ba1": {"Vzz_1e21_V_per_m2": -0.61, "asymmetry": 0.0, "isotope": "137Ba", "quadrupole_coupling_size_MHz": 3.48, "highest_NQR_line_MHz": 1.74}, "Ba2": {"Vzz_1e21_V_per_m2": 1.12, "asymmetry": 0.0, "isotope": "137Ba", "quadrupole_coupling_size_MHz": 6.37, "highest_NQR_line_MHz": 3.18}, "Ca1": {"Vzz_1e21_V_per_m2": 0.09, "asymmetry": 0.0, "isotope": "43Ca", "quadrupole_coupling_size_MHz": 0.086, "highest_NQR_line_MHz": 0.018}, "Ca2": {"Vzz_1e21_V_per_m2": 0.14, "asymmetry": 0.0, "isotope": "43Ca", "quadrupole_coupling_size_MHz": 0.14, "highest_NQR_line_MHz": 0.03}, "Ca3": {"Vzz_1e21_V_per_m2": -0.61, "asymmetry": 0.0, "isotope": "43Ca", "quadrupole_coupling_size_MHz": 0.598, "highest_NQR_line_MHz": 0.128}, "Ca4": {"Vzz_1e21_V_per_m2": -0.79, "asymmetry": 0.38, "isotope": "43Ca", "quadrupole_coupling_size_MHz": 0.778, "highest_NQR_line_MHz": 0.164}, "Ca5": {"Vzz_1e21_V_per_m2": 0.35, "asymmetry": 0.76, "isotope": "43Ca", "quadrupole_coupling_size_MHz": 0.345, "highest_NQR_line_MHz": 0.069}, "Mg": {"Vzz_1e21_V_per_m2": 0.44, "asymmetry": 0.0, "Vzz_axis": "along c", "isotope": "25Mg", "quadrupole_coupling_size_MHz": 2.14, "highest_NQR_line_MHz": 0.641}}}, "ground_state": {"method": "r²SCAN", "program": "dft", "energy_above_hull_meV_per_atom": 43, "magnetic_order": "none"}, "notes_on_the_results": {"notes": ["At Ba1, Ba2, Ca1, Ca2, Ca3, Ca4 and Ca5, a coarser mesh of k-points may change the gradient by up to a quarter, or by 0.04 × 10²¹ V/m² where it is small."]}, "run_times": {"this_property": ["r²SCAN single point with electric field gradients, 2 runs (16 atoms): 13 s (128 k-points) and 18 s (256 k-points) on 16 vCPUs (AMD EPYC)."]}}